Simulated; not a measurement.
{"material": "P4₂/mnm IrO₂(110) on Fm-3m TiN(100)", "family": "joints between two conductors", "design": {"substrate": "TiN", "film": "IrO2", "fit": 1}, "method": "One abrupt interface between two stoichiometric slabs in vacuum, at 0 K, with the film strained to the substrate. Indices are on the axes of each space group's standard setting. Each crystal was relaxed beforehand in r²SCAN+rVV10 in VASP. The learned potential PET-MAD ranked its faces and endings, and with D3 chose the arrangement, and but for magnetic metals and some other magnets set the film's thinning and inner displacements and each slab's far face, which DFT holds as they are. r²SCAN+rVV10 in our DFT code (PAW, 480 eV, dipole correction) relaxed up to 6 Å on each side of the interface, and the same atoms of each slab alone, for up to three pairs of endings. The values are those of the pair with the highest work of separation less the cost of its two cuts, which is the potential's less what the bare slabs gain in DFT.", "check_against_measurements": {"summary": "The works were compared with published values for 30 pairs. The 6 pairs of solid elements, whose values rest on estimated surface energies, were 0.27 J/m² off (root mean square), but the 24 of a metal on a carbide, nitride or boride, mostly measured as liquid drops and then raised by 28% (the median by which the solid metals' calculated surface energies exceed their liquids' measured surface tensions), were 1.3 J/m² too high on average, and their differences hardly beat predicting none (1.15 against 1.26 J/m²). The work functions of 41 faces, nearly all of elements, were 0.31 eV off, and 0.11 eV too low on average. Works between other compounds, and the distance, are unchecked. About a fifth of the library was added after this comparison: most of its magnets, ordered alloys and semimetals, every crystal of over 24 atoms, and those with Pr, Nd or a noble gas.", "properties": {"work of separation": {"bar": "missed, with an error in a change of 1.18 J/m², against a bar of 0.45 and 1.44 for predicting no change", "least_change_taken_as_resolved": "1.45 J/m²"}, "contact potential": {"bar": "missed, with an error in a change of 0.41 eV, against a bar of 0.30 and 0.82 for predicting no change", "least_change_taken_as_resolved": "0.45 eV"}}}, "warnings": ["Nothing tests how far the two crystals would react in time, or whether this interface could be grown. Other faces, endings or oxygen contents can give very different values."], "substrate": {"formula": "TiN", "space_group": "Fm-3m", "lattice_lengths_A": [4.233, 4.233, 4.233], "face": "(100)", "cells_in_the_ending": 1, "outer_planes_before_relaxing": "TiN, TiN at 2.1 Å", "on_the_relaxed_bare_face": "each element's outermost atom lies at a depth of 0.0 Å for N and 0.2 Å for Ti", "bare_work_function_eV": 2.81}, "film": {"formula": "IrO2", "space_group": "P4_2/mnm", "lattice_lengths_A": [4.47, 4.47, 3.159], "face": "(110)", "cells_in_the_ending": 1, "outer_planes_before_relaxing": "O, Ir₂O₂ at 1.2 Å, O at 2.4 Å", "on_the_relaxed_bare_face": "each element's outermost atom lies at a depth of 0.0 Å for O and 1.2 Å for Ir", "note": "The lattice lengths are the unstrained crystal's, and the bare levels the strained film's.", "bare_work_function_eV": 6.04}, "fit": "4 cells of IrO₂(110) on 9 of TiN(100), with [1-1-2] along [011], in 80.6 Å² and 204 atoms; the film is strained by +0.5% and +0.4% in the plane and +0.0% along its normal", "values": {"work_of_separation_J_per_m2": 2.48, "shortest_distance_across_A": 1.89, "contact_potential_eV": 3.23}, "standard_errors": {}, "definitions": {"work_of_separation_J_per_m2": "The energy to part the interface into two relaxed slabs, with the film still strained.", "shortest_distance_across_A": "The shortest distance between an atom of the substrate and one of the film.", "contact_potential_eV": "The film's work function less the substrate's, on the bare faces that join."}, "search": ["the learned potential PET-MAD, with D3's dispersion, relaxed 32 placings, and has a work of separation of 2.34 J/m² for this one", "TiN ends, before relaxing and in one cell of its face, in TiN, TiN at 2.1 Å", "IrO₂ ends, before relaxing and in one cell of its face, in O, Ir₂O₂ at 1.2 Å, O at 2.4 Å"], "other_endings": [], "bonding": "shortest distance across 1.89 Å (O–Ti, the film's atom first); contacts within 1.17 times their covalent radii and 0.7 Å of both atoms' shortest: O–Ti 9.9 per nm² at 1.89–2.10 Å, Ir–Ti 3.7 per nm² at 2.38–3.44 Å", "structure": {"cell_A": [[8.979, 0.0, 0.0], [0.0, 8.979, 0.0], [0.0, 0.0, 38.4]], "symbols": "Ti N Ti N Ti N Ti N Ti N Ti N Ti N Ti N Ti N Ti N Ti N Ti N Ti N Ti N Ti N Ti N Ti N Ti N Ti N Ti N Ti N Ti N Ti N Ti N Ti N Ti N Ti N Ti N Ti N Ti N Ti N Ti N Ti N Ti N Ti N Ti N Ti N Ti N Ti N Ti N Ti N Ti N Ti N Ti N Ti N Ti N Ti N Ti N Ti N Ti N Ti N Ti N Ti N Ti N O Ir Ir O O O O Ir Ir O O O O Ir Ir O O O O Ir Ir O O O O Ir Ir O O O O Ir Ir O O O O Ir Ir O O O O Ir Ir O O O O Ir Ir O O O O Ir Ir O O O O Ir Ir O O O O Ir Ir O O O O Ir Ir O O O O Ir Ir O O O O Ir Ir O O O O Ir Ir O O O", "substrate_atoms": 108, "positions_from_the_learned_potential_A": [[1.5, 1.49, 7.21], [0.0, 8.98, 7.03], [8.98, 8.98, 9.21], [1.5, 1.49, 9.19], [1.49, 1.5, 11.29], [8.98, 8.98, 11.32], [8.97, 8.98, 13.44], [1.49, 1.49, 13.41], [1.51, 1.53, 15.54], [0.01, 8.96, 15.56], [0.02, 8.85, 17.71], [1.4, 1.49, 17.55], [1.5, 4.49, 7.21], [0.0, 2.99, 7.03], [8.98, 2.99, 9.21], [1.5, 4.49, 9.19], [1.49, 4.49, 11.29], [8.98, 2.99, 11.32], [8.97, 2.99, 13.43], [1.5, 4.49, 13.42], [1.49, 4.49, 15.61], [0.0, 2.99, 15.57], [8.92, 2.94, 17.82], [1.5, 4.49, 17.62], [1.5, 7.48, 7.21], [0.0, 5.99, 7.03], [8.98, 5.98, 9.21], [1.5, 7.48, 9.19], [1.49, 7.48, 11.29], [8.98, 5.98, 11.32], [8.97, 5.98, 13.4], [1.5, 7.48, 13.42], [1.49, 7.43, 15.57], [0.01, 5.97, 15.51], [8.85, 5.77, 18.35], [1.59, 7.47, 17.55], [4.49, 1.49, 7.21], [2.99, 8.98, 7.03], [2.99, 8.98, 9.21], [4.49, 1.49, 9.19], [4.49, 1.5, 11.29], [2.99, 8.98, 11.32], [3.0, 0.0, 13.45], [4.49, 1.5, 13.41], [4.46, 1.54, 15.52], [2.99, 0.01, 15.58], [3.04, 0.03, 17.67], [4.49, 1.52, 17.56], [4.49, 4.49, 7.21], [2.99, 2.99, 7.03], [2.99, 2.99, 9.21], [4.49, 4.49, 9.19], [4.49, 4.49, 11.29], [2.99, 2.99, 11.32], [2.99, 2.99, 13.4], [4.49, 4.49, 13.42], [4.43, 4.49, 15.57], [2.98, 3.0, 15.51], [2.77, 2.86, 18.35], [4.47, 4.59, 17.54], [4.49, 7.48, 7.21], [2.99, 5.99, 7.03], [2.99, 5.98, 9.21], [4.49, 7.48, 9.19], [4.49, 7.48, 11.29], [2.99, 5.98, 11.32], [3.0, 5.99, 13.41], [4.49, 7.48, 13.42], [4.49, 7.48, 15.54], [2.99, 5.98, 15.52], [2.97, 5.96, 17.92], [4.53, 7.52, 17.78], [7.48, 1.49, 7.21], [5.99, 8.98, 7.03], [5.98, 8.98, 9.21], [7.48, 1.49, 9.19], [7.48, 1.5, 11.29], [5.99, 8.98, 11.32], [5.99, 0.0, 13.46], [7.48, 1.5, 13.42], [7.49, 1.5, 15.53], [5.99, 0.0, 15.57], [6.0, 0.01, 17.56], [7.45, 1.47, 17.8], [7.48, 4.49, 7.21], [5.99, 2.99, 7.03], [5.98, 2.99, 9.21], [7.48, 4.49, 9.19], [7.48, 4.49, 11.29], [5.99, 2.99, 11.32], [5.98, 2.99, 13.44], [7.48, 4.49, 13.41], [7.52, 4.5, 15.54], [5.97, 3.0, 15.56], [5.86, 3.01, 17.71], [7.48, 4.4, 17.55], [7.48, 7.48, 7.21], [5.99, 5.99, 7.03], [5.98, 5.98, 9.21], [7.48, 7.48, 9.19], [7.48, 7.48, 11.29], [5.99, 5.98, 11.32], [5.99, 6.0, 13.45], [7.48, 7.48, 13.4], [7.53, 7.45, 15.52], [6.0, 5.99, 15.58], [6.02, 6.03, 17.67], [7.5, 7.49, 17.56], [2.75, 5.78, 31.37], [5.01, 3.53, 30.14], [1.64, 4.65, 30.23], [3.03, 3.26, 30.27], [4.74, 1.55, 30.26], [2.77, 5.77, 28.98], [5.02, 3.51, 28.23], [2.78, 5.76, 27.04], [3.9, 2.39, 27.03], [5.28, 1.01, 27.04], [2.51, 3.78, 27.04], [5.02, 3.52, 25.82], [2.77, 5.76, 25.07], [5.02, 3.51, 23.87], [1.65, 4.64, 23.84], [3.04, 3.25, 23.86], [4.76, 1.53, 23.86], [2.75, 5.74, 22.65], [5.02, 3.49, 21.91], [2.78, 5.77, 20.27], [3.97, 2.33, 20.67], [5.3, 0.95, 20.72], [2.56, 3.74, 20.16], [5.32, 3.26, 19.51], [0.51, 3.54, 31.37], [2.76, 1.28, 30.14], [8.38, 2.41, 30.23], [0.79, 1.01, 30.27], [2.49, 8.29, 30.26], [0.52, 3.52, 28.98], [2.78, 1.27, 28.23], [0.53, 3.52, 27.04], [1.65, 0.15, 27.03], [3.04, 7.74, 27.04], [0.27, 1.53, 27.04], [2.77, 1.27, 25.82], [0.53, 3.51, 25.07], [2.78, 1.27, 23.86], [8.41, 2.41, 23.84], [0.8, 1.01, 23.85], [2.5, 8.26, 23.85], [0.56, 3.54, 22.62], [2.79, 1.27, 21.91], [0.51, 3.5, 20.3], [1.62, 0.17, 20.73], [2.99, 7.73, 20.53], [0.27, 1.58, 20.7], [2.86, 1.14, 19.46], [7.24, 1.29, 31.37], [0.52, 8.02, 30.14], [6.13, 0.16, 30.23], [7.52, 7.75, 30.27], [0.25, 6.04, 30.26], [7.26, 1.28, 28.98], [0.53, 8.0, 28.23], [7.26, 1.27, 27.04], [8.39, 6.88, 27.03], [0.79, 5.5, 27.04], [7.0, 8.27, 27.04], [0.53, 8.01, 25.82], [7.26, 1.27, 25.07], [0.52, 8.0, 23.87], [6.14, 0.15, 23.86], [7.52, 7.74, 23.86], [0.27, 6.02, 23.86], [7.27, 1.28, 22.67], [0.5, 8.01, 21.91], [7.27, 1.29, 20.78], [8.31, 6.96, 20.66], [0.75, 5.55, 20.17], [6.94, 8.3, 20.71], [0.26, 8.32, 19.51], [5.0, 8.03, 31.37], [7.25, 5.77, 30.14], [3.89, 6.9, 30.23], [5.28, 5.5, 30.27], [6.98, 3.8, 30.26], [5.01, 8.01, 28.98], [7.27, 5.76, 28.23], [5.02, 8.0, 27.04], [6.14, 4.64, 27.03], [7.53, 3.25, 27.04], [4.76, 6.02, 27.04], [7.26, 5.76, 25.82], [5.02, 8.0, 25.07], [7.26, 5.76, 23.87], [3.88, 6.86, 23.85], [5.28, 5.49, 23.85], [7.0, 3.79, 23.85], [5.0, 7.98, 22.64], [7.25, 5.79, 21.91], [4.97, 7.96, 20.73], [6.16, 4.61, 20.73], [7.56, 3.26, 20.71], [4.73, 5.98, 20.53], [7.12, 5.85, 19.46]], "relaxed_positions_A": [[1.5, 1.49, 7.21], [0.0, 8.98, 7.03], [8.98, 8.98, 9.21], [1.5, 1.49, 9.19], [1.49, 1.5, 11.29], [8.98, 8.98, 11.32], [8.97, 8.97, 13.44], [1.5, 1.5, 13.4], [1.48, 1.52, 15.53], [0.0, 8.97, 15.57], [0.02, 8.87, 17.73], [1.42, 1.5, 17.54], [1.5, 4.49, 7.21], [0.0, 2.99, 7.03], [8.98, 2.99, 9.21], [1.5, 4.49, 9.19], [1.49, 4.49, 11.29], [8.98, 2.99, 11.32], [8.96, 2.98, 13.42], [1.49, 4.49, 13.4], [1.49, 4.49, 15.58], [-0.01, 2.98, 15.56], [8.92, 2.94, 17.78], [1.48, 4.48, 17.59], [1.5, 7.48, 7.21], [0.0, 5.99, 7.03], [8.98, 5.98, 9.21], [1.5, 7.48, 9.19], [1.49, 7.48, 11.29], [8.98, 5.98, 11.32], [8.98, 5.99, 13.39], [1.5, 7.47, 13.4], [1.51, 7.43, 15.56], [0.0, 5.97, 15.53], [8.89, 5.77, 18.28], [1.57, 7.46, 17.54], [4.49, 1.49, 7.21], [2.99, 8.98, 7.03], [2.99, 8.98, 9.21], [4.49, 1.49, 9.19], [4.49, 1.5, 11.29], [2.99, 8.98, 11.32], [3.0, 0.01, 13.45], [4.48, 1.5, 13.4], [4.45, 1.56, 15.52], [3.0, 0.0, 15.6], [3.05, 0.05, 17.7], [4.48, 1.53, 17.56], [4.49, 4.49, 7.21], [2.99, 2.99, 7.03], [2.99, 2.99, 9.21], [4.49, 4.49, 9.19], [4.49, 4.49, 11.29], [2.99, 2.99, 11.32], [3.0, 2.99, 13.39], [4.48, 4.49, 13.4], [4.44, 4.5, 15.56], [2.98, 3.0, 15.53], [2.77, 2.9, 18.28], [4.46, 4.57, 17.54], [4.49, 7.48, 7.21], [2.99, 5.99, 7.03], [2.99, 5.98, 9.21], [4.49, 7.48, 9.19], [4.49, 7.48, 11.29], [2.99, 5.98, 11.32], [3.0, 5.99, 13.41], [4.49, 7.48, 13.41], [4.47, 7.47, 15.52], [3.0, 5.99, 15.53], [2.99, 5.98, 17.86], [4.53, 7.52, 17.8], [7.48, 1.49, 7.21], [5.99, 8.98, 7.03], [5.98, 8.98, 9.21], [7.48, 1.49, 9.19], [7.48, 1.5, 11.29], [5.99, 8.98, 11.32], [5.99, 0.01, 13.47], [7.48, 1.5, 13.41], [7.49, 1.51, 15.51], [5.99, 0.0, 15.59], [6.01, 0.02, 17.57], [7.45, 1.47, 17.8], [7.48, 4.49, 7.21], [5.99, 2.99, 7.03], [5.98, 2.99, 9.21], [7.48, 4.49, 9.19], [7.48, 4.49, 11.29], [5.99, 2.99, 11.32], [5.97, 2.99, 13.44], [7.49, 4.49, 13.4], [7.51, 4.48, 15.53], [5.98, 3.0, 15.57], [5.88, 3.01, 17.73], [7.49, 4.41, 17.54], [7.48, 7.48, 7.21], [5.99, 5.99, 7.03], [5.98, 5.98, 9.21], [7.48, 7.48, 9.19], [7.48, 7.48, 11.29], [5.99, 5.98, 11.32], [5.99, 5.99, 13.45], [7.48, 7.47, 13.4], [7.55, 7.44, 15.52], [5.99, 6.0, 15.6], [6.04, 6.04, 17.7], [7.51, 7.48, 17.56], [2.76, 5.8, 31.32], [5.01, 3.54, 30.1], [1.65, 4.67, 30.18], [3.04, 3.27, 30.23], [4.74, 1.57, 30.22], [2.78, 5.78, 28.94], [5.03, 3.52, 28.18], [2.78, 5.77, 26.99], [3.9, 2.41, 26.99], [5.29, 1.02, 26.99], [2.52, 3.79, 27.0], [5.02, 3.53, 25.77], [2.78, 5.77, 25.03], [5.03, 3.53, 23.83], [1.66, 4.65, 23.81], [3.04, 3.26, 23.83], [4.76, 1.55, 23.83], [2.76, 5.76, 22.62], [5.02, 3.52, 21.89], [2.78, 5.77, 20.22], [3.97, 2.33, 20.69], [5.31, 0.96, 20.73], [2.54, 3.72, 20.09], [5.29, 3.26, 19.51], [0.52, 3.55, 31.32], [2.77, 1.3, 30.1], [8.38, 2.42, 30.18], [0.79, 1.03, 30.23], [2.5, 8.3, 30.22], [0.53, 3.54, 28.94], [2.79, 1.28, 28.18], [0.54, 3.53, 26.99], [1.66, 0.16, 26.99], [3.04, 7.76, 26.99], [0.27, 1.55, 27.0], [2.78, 1.29, 25.77], [0.54, 3.53, 25.03], [2.78, 1.28, 23.83], [8.42, 2.43, 23.81], [0.8, 1.02, 23.82], [2.51, 8.27, 23.82], [0.56, 3.55, 22.61], [2.78, 1.27, 21.88], [0.5, 3.49, 20.27], [1.62, 0.18, 20.7], [3.0, 7.73, 20.52], [0.27, 1.57, 20.66], [2.86, 1.18, 19.45], [7.25, 1.31, 31.32], [0.52, 8.03, 30.1], [6.14, 0.18, 30.18], [7.53, 7.76, 30.23], [0.25, 6.06, 30.22], [7.26, 1.29, 28.94], [0.54, 8.01, 28.18], [7.27, 1.28, 26.99], [8.39, 6.9, 26.99], [0.8, 5.51, 26.99], [7.01, 8.28, 27.0], [0.54, 8.02, 25.77], [7.27, 1.28, 25.03], [0.53, 8.02, 23.83], [6.14, 0.16, 23.82], [7.53, 7.75, 23.83], [0.27, 6.04, 23.83], [7.28, 1.29, 22.63], [0.52, 8.01, 21.89], [7.28, 1.29, 20.72], [8.31, 6.97, 20.69], [0.73, 5.54, 20.09], [6.95, 8.3, 20.73], [0.27, 8.29, 19.51], [5.01, 8.04, 31.32], [7.26, 5.79, 30.1], [3.89, 6.91, 30.18], [5.28, 5.52, 30.23], [6.99, 3.81, 30.22], [5.02, 8.03, 28.94], [7.27, 5.77, 28.18], [5.03, 8.02, 26.99], [6.15, 4.65, 26.99], [7.53, 3.27, 26.99], [4.76, 6.03, 27.0], [7.27, 5.77, 25.77], [5.03, 8.02, 25.03], [7.27, 5.77, 23.83], [3.88, 6.87, 23.81], [5.28, 5.5, 23.82], [7.01, 3.8, 23.82], [5.01, 8.0, 22.61], [7.26, 5.78, 21.88], [4.97, 7.96, 20.68], [6.16, 4.62, 20.7], [7.56, 3.26, 20.66], [4.74, 5.99, 20.52], [7.17, 5.85, 19.45]], "largest_force_eV_per_A": 0.013}, "run_times": ["structure search with the learned potential PET-MAD and D3 (204 atoms): 631 s on 16 vCPUs (AMD EPYC).", "r²SCAN+rVV10 relaxation of a slab in our DFT code, 3 runs (96 to 204 atoms): 72 to 600 s each on 16 vCPUs (AMD EPYC).", "r²SCAN+rVV10 single point of a slab in our DFT code (204 atoms): 172 s on 60 vCPUs (AMD EPYC).", "r²SCAN+rVV10 single point of a slab in our DFT code, 2 runs (96 to 108 atoms): 63 to 85 s each on 16 vCPUs (AMD EPYC)."]}